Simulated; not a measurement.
{"property": "XPS core-level shifts at a defect", "host": "monoclinic HfO₂", "formula": "HfO2", "space_group": "P2_1/c", "defect": "In on a site of Hf next to Ti on a site of Hf", "symbol": "In_Hf–Ti_Hf(-1)", "charge": -1, "series": ["Core-level shifts of In in monoclinic HfO₂", "Core-level shifts of Ti in monoclinic HfO₂", "Core-level shifts of the host's atoms around a guest on a site of Hf next to Ti on a site of Hf in monoclinic HfO₂"], "method": "Every value is calculated by DFT, and not measured, in the plane-wave PAW program VASP 6.6.1. The cell has 144 sites, on a lattice from r²SCAN in our DFT code, with one mean-value k-point, a cutoff of 410 eV and the PAW files Hf_sv_GW, In_d, O and Ti_sv. The start is the lowest state of this charge in an earlier search of many sites, shapes and spins, in r²SCAN and HSE06. Its relaxation is in the meta-GGA r²SCAN, as a closed shell. That state's bonds, charges and core levels are used to choose at most three atoms, within 5.5 Å of the defect. On that structure, r²SCAN, the screened hybrid HSE06 and the GGA PBEsol give each one's binding energy as the difference of two total energies (ΔSCF), without and with a whole core hole. Its electron leaves the cell, the valence electrons relax, and the atoms and the other core electrons are held. The hole has no spin, and there is no spin–orbit coupling. Such an energy holds a constant of the PAW file, so only its shift is given, from a reference in the same supercell. Our own code aligns each cell with the perfect one by its far atoms' core levels, and takes out the potential of a charged defect's images, as Kumagai and Oba's point charges (Phys. Rev. B 89, 195205) in the crystal's calculated static permittivity. Bader charges are from critic2, with the smooth valence density summed in the whole density's basins, so they can differ from all-electron ones. The warm-ups start from neutral atoms' density, which in a charged cell draws a harmless warning from VASP's mixer (BRMIX).", "definitions": "A positive shift is to a higher binding energy. It's that between two peaks of one sample, with one Fermi level, in the limit of few defects. A defect that moves the Fermi level also moves all the peaks together, which isn't counted. A charged defect's own potential is counted, with no screening by free carriers or by a nearby defect of the other sign. The initial-state part is from the Kohn–Sham core level in the ground state, and the screening part is the rest, which is negative where the electrons screen the hole better than at the reference. The final state is the one that an SCF with a closed shell reached, and there are no satellites, widths or intensities. Few atoms lie beside a dilute defect, so a shift doesn't show that its peak could be seen. A small v is a vacancy.", "lab_check": "This method missed its lab check, whose mark was a mean miss of 25%. On 36 shifts of a host's atom with one or two known bonds changed, r²SCAN's mean miss was 0.63 eV, or 56% of the measured shifts' mean size (59% in HSE06 and 52% in PBEsol). Of the 34 that were measured at 0.3 eV or more, it gave 33 the right sign and 1 almost no shift, but it gave the smaller shift of Si–H in silicon the wrong sign. All are lines of O, C, Si, Ge or As, so no metal's line was checked, and none was measured at a lone defect in a bulk crystal. They are of the same bond at a surface, at an interface or in a film, where its strain, screening and charge differ. Our shift was too large in 13 of the 14 where our defect was charged (mostly O–H), and too small in 15 of the 22 where it was neutral. On 6 shifts between two forms of a guest, mostly in heavily doped or implanted samples, r²SCAN's mean miss was 2.55 eV (89%), with every sign right. Most of that miss is from two shifts in SiO₂ between forms of opposite charge, which it made about 2.5 times too large.", "known_error": "In our tests in r²SCAN, a cell about twice as large moved 35 shifts at 16 charged defects by a mean 0.02 eV (1.5% of their mean size) and at most 0.08, and 12 shifts at 6 neutral ones by a mean 0.04 eV (6%) and at most 0.15, at a deep defect in silicon. A cutoff of 600 eV with harder PAW files for the light elements moved 20 shifts by a mean 0.01 eV (0.7%). Like atoms' core levels in the perfect cells differ by up to 0.04 eV, and mostly by under 0.01, so a shift of under 0.1 eV means little. Searching 61 defects again, with three times the random moves, found a lower state at 7 of their 183 stable charges (4%).", "lines": [{"line": "In 3d", "atom": "In1", "which": "the defect's own In", "neighbours_in_r²SCAN": "7 O at 2.11 to 2.40 Å", "Bader_charge_in_r²SCAN_e": 2.01, "against": "the line of In_Hf(-1) in the same crystal", "shift_eV": {"r²SCAN": 0.13, "HSE06": 0.14, "PBEsol": 0.12}, "agreement_between_methods": "The three methods agree on the sign. They span 0.02 eV, or 15% of their mean size.", "parts_in_r²SCAN_eV": {"initial_state": 0.15, "screening": -0.02}, "alignment_and_images_included_in_r²SCAN_eV": -0.03, "reference_sites_in_r²SCAN": [{"neighbours": "7 O at 2.10 to 2.39 Å", "Bader_charge_e": 2.01}]}, {"line": "Ti 2p", "atom": "Ti2", "which": "the defect's own Ti", "neighbours_in_r²SCAN": "7 O at 1.83 to 2.40 Å", "Bader_charge_in_r²SCAN_e": 2.31, "against": "the line of Ti_Hf(0) in the same crystal", "shift_eV": {"r²SCAN": -0.31, "HSE06": -0.33, "PBEsol": -0.3}, "agreement_between_methods": "The three methods agree on the sign. They span 0.03 eV, or 10% of their mean size.", "parts_in_r²SCAN_eV": {"initial_state": -0.38, "screening": 0.07}, "alignment_and_images_included_in_r²SCAN_eV": -0.16, "reference_sites_in_r²SCAN": [{"neighbours": "7 O at 1.89 to 2.31 Å", "Bader_charge_e": 2.32}]}, {"line": "O 1s", "atom": "O3", "which": "the O whose bonds the defect changes most, or one of several such, which is on or near a site of its own, 1.8 Å from the nearest part of the defect", "neighbours_in_r²SCAN": "1 Ti at 1.83 Å, 1 Hf at 2.16 Å and 1 In at 2.17 Å", "Bader_charge_in_r²SCAN_e": -1.19, "against": "the line of O on the same kind of site in the perfect crystal", "shift_eV": {"r²SCAN": -0.18, "HSE06": -0.17, "PBEsol": -0.19}, "shift_from_the_mean_line_of_all_its_sites_eV": {"r²SCAN": -0.43, "HSE06": -0.43, "PBEsol": -0.43}, "agreement_between_methods": "The three methods agree on the sign. They span 0.02 eV, or 11% of their mean size.", "parts_in_r²SCAN_eV": {"initial_state": 0.2, "screening": -0.38}, "alignment_and_images_included_in_r²SCAN_eV": -0.21, "reference_sites_in_r²SCAN": [{"share": 0.5, "neighbours": "4 Hf at 2.14 to 2.25 Å", "Bader_charge_e": -1.35, "shift_from_the_mean_eV": 0.24}, {"is_this_atom's": true, "share": 0.5, "neighbours": "3 Hf at 2.04 to 2.14 Å", "Bader_charge_e": -1.29, "shift_from_the_mean_eV": -0.24}]}], "structure_in_r²SCAN": {"shape": "One In lies on a 7-fold site of Hf, with 7 O at 2.11 to 2.40 Å. One Ti lies on a 7-fold site of Hf, with 7 O at 1.83 to 2.40 Å. Those two atoms are 3.78 Å apart.", "largest_force_eV_per_Å": 0.04, "triplet_above_the_closed_shell_at_this_structure_and_k_point_eV": 3.81, "nearest_and_most_shifted_atoms": {"columns": "atom, x, y and z (Å from the defect's middle), Bader charge (e), and initial-state shift (eV; Hf 4f, In 3d, O 1s and Ti 2p) from its own site in the perfect crystal, or for one of the defect's own atoms from its reference", "rows": ["In1 -1.391 1.258 0.236 +2.01 +0.15", "Ti2 1.391 -1.258 -0.235 +2.31 -0.38", "O3 0.426 0.102 0.508 -1.19 +0.20", "O4 -0.185 -2.346 -0.489 -1.24 +0.07", "O5 0.734 -0.639 -2.060 -1.25 +0.01", "O6 2.088 -2.665 1.146 -1.33 -0.18", "O7 -0.241 2.851 -0.530 -1.28 -0.39", "O8 2.985 -0.199 -1.146 -1.33 -0.18", "O9 -2.099 -0.176 -1.216 -1.33 -0.22", "O10 -0.631 1.971 2.160 -1.29 -0.37", "O11 -3.040 2.453 1.237 -1.35 -0.43", "O12 -2.549 -0.278 1.447 -1.33 -0.25", "O13 2.551 -2.842 -1.427 -1.34 -0.30", "O14 2.680 -0.183 1.477 -1.32 -0.43", "O15 -2.622 2.415 -1.476 -1.34 -0.48", "Hf16 -0.993 -1.694 -2.381 +2.65 -0.14", "Hf17 -1.003 3.471 -2.382 +2.64 -0.25"]}, "references": {"In_Hf(-1)": "One In lies on a 7-fold site of Hf, with 7 O at 2.10 to 2.39 Å.", "Ti_Hf(0)": "One Ti lies on a 7-fold site of Hf, with 7 O at 1.89 to 2.31 Å."}, "primitive_cell_Å": ["5.1136 0.0000 -0.0068", "0.0000 5.1816 0.0000", "-0.8647 0.0000 5.2237"], "supercell_matrix": [[-1, 2, -1], [1, 2, 1], [2, -1, -1]], "nearest_image_Å": 12.4}, "run_times": ["r²SCAN relaxation in VASP, with core levels and a triplet's single point, 3 runs (144 atoms): 769 to 1,034 s each on 16 vCPUs (AMD EPYC, Intel Xeon).", "r²SCAN relaxation of the perfect cell in VASP, with core levels and Bader charges (144 atoms): 341 s on 16 vCPUs (AMD EPYC).", "r²SCAN single point in VASP, and its Bader charges in critic2, 4 runs (144 atoms): 259 to 400 s each on 16 vCPUs (AMD EPYC).", "r²SCAN single points without a core hole and with each, in VASP, from a semilocal warm-up, 4 runs (144 atoms): 468 to 1,837 s each on 16 vCPUs (AMD EPYC).", "HSE06 single point without a core hole, in VASP, from a semilocal warm-up, 4 runs (144 atoms): 1,096 to 2,131 s each on 16 vCPUs (AMD EPYC, Intel Xeon).", "HSE06 single point with a core hole, in VASP, from a semilocal warm-up, 7 runs (144 atoms): 1,254 to 14,601 s each on 16 vCPUs (AMD EPYC, Intel Xeon).", "PBEsol single points without a core hole and with each, in VASP, from a semilocal warm-up, 4 runs (144 atoms): 286 to 1,221 s each on 16 vCPUs (AMD EPYC).", "PBEsol single point without a core hole, in VASP, from a semilocal warm-up (144 atoms): 222 s on 16 vCPUs (AMD EPYC)."]}